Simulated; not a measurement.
{"formula": "RbKHfS3", "space_group": "C2/c", "property": "band gap", "method": {"name": "HSE06, without phonons or spin–orbit coupling, but for the values that name the coupling", "program": "dft", "known_error": "In our tests on 150 semiconductors to which it gave 1 to 4 eV, HSE06 missed the measured gap by 0.3 eV on average, and was up to about 1 eV too narrow in ionic ones."}, "notes": ["HSE06's band edges were sought on its k-mesh, at points where the ground state's bands lie at or near their edges, and where its own levels pointed to a narrower gap. So a place that symmetry doesn't fix is usually taken from those bands, and is only rough.", "The change that spin–orbit coupling makes to the gap is from HSE06 made self-consistent with it.", "Coordinates of k are in the reciprocal axes of the conventional cell."], "values": {"band_gap_eV": 3.16, "gap_type": "indirect", "valence_top_at": "near k = (0, 0.5, 0)", "conduction_bottom_at": "near k = (0.26, 0.99, 0.32)", "least_direct_gap_eV": 3.4, "least_direct_gap_at": "near k = (0.1, 0.9, 0.14)", "band_gap_with_spin_orbit_eV": 3.16, "least_direct_gap_with_spin_orbit_eV": 3.39}, "structure": {"cell": {"a": 7.308, "b": 14.781, "c": 6.771, "beta": 104.22}, "sites": [["Rb", "4e", 0, 0.2494, 0.25], ["K", "4e", 0, 0.5903, 0.25], ["Hf", "4e", 0, 0.9521, 0.25], ["S", "4e", 0, 0.7921, 0.25], ["S", "8f", 0.2179, 0.0444, 0.5047]], "relaxed_in": "r²SCAN+rVV10", "starting_structure": "a calculated one from the Alexandria database"}, "ground_state": {"method": "r²SCAN+rVV10", "program": "dft", "energy_above_hull_meV_per_atom": 34, "band_gap_eV": 2.54, "band_gap_with_spin_orbit_eV": 2.53, "magnetic_order": "none"}, "run_times": {"this_property": ["HSE06 single point with band energies, 2 runs (12 atoms): 22 s (12 k-points, bands at 3 k-points) and 37 s (30 k-points, bands at 7 k-points) on 16 vCPUs (Intel Xeon).", "HSE06+SOC single point with band energies (12 atoms, 12 k-points, bands at 3 k-points): 77 s on 16 vCPUs (AMD EPYC).", "Together these used 36 vCPU-minutes."]}}